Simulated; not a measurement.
{"formula": "La4Ni3Bi8", "space_group": "P-4m2", "property": "optical response and colour of a metal", "method": {"name": "r²SCAN+rVV10", "program": "dft", "known_error": "In our tests on 21 metals, its reflectance near 633 nm missed the measured one by 4 percentage points in the median, but by 19 to 28 in copper, TiN and AuAl₂, and in an earlier test by 38 in VN."}, "notes": ["The spectrum is that of independent particles, without local fields or spin–orbit coupling. The free electrons' damping isn't calculated, but taken as 0.1 eV. The transitions between bands are smeared by 0.1 eV, and their lifetimes, which would smooth peaks and dips, are left out.", "A reflectance is a flat surface's at normal incidence, and the colour is that of its mirror reflection in daylight. They and ε are means over polarisations. The film is free-standing and has that mean ε, and the sunlight is AM1.5G. The sphere is far smaller than the wavelength, and a value for a range is a mean over photon energy. The dip is the lowest clear local minimum from 390 to 750 nm, and its place is only rough.", "r²SCAN+rVV10 misplaces the f levels of La, so the transitions from or to them are unreliable.", "The lowest plasmon is taken as the first energy at which ε₁ rises through zero with an ε₂ under 2, or under 5 if that zero is sharp. The strongest peak of energy loss can lie far higher. Over 8 eV ε₁ often grazes zero, so the plasmon can be many eV wide, and another zero could have counted. Its energy hasn't been tested against measurement."], "values": {"unscreened_plasma_energy_of_free_electrons_eV": 3.59, "least_unscreened_plasma_energy_over_polarisations_eV": 1.1, "polarisation_of_plasmon_and_onset": "across c", "lowest_plasmon_eV": 13.45, "interband_onset_eV": null, "reflectance_percent": {"450 nm": 41, "550 nm": 46, "633 nm": 45, "650 nm": 46}, "permittivity_at_633_nm": {"ε1": 1.5, "ε2": 10}, "dip_in_reflectance": {"wavelength_nm": 490, "reflectance_percent": 40}, "interband_ε2": {"0.5 eV": 83, "0.75 eV": 40, "1 eV": 22, "1.25 eV": 13, "1.5 eV": 9.7, "2 eV": 11, "3 eV": 12, "5 eV": 9.1}, "colour_CIELAB": {"L*": 73, "a*": 1, "b*": 4, "C*": 4}, "sunlight_absorbed_by_an_opaque_piece_percent": 43, "daylight_through_a_10_nm_film_percent": 39, "width_of_hyperbolic_range_eV": 0.0, "absorption_of_a_small_sphere_in_water_um2_per_um3": {"400 to 700 nm": 19, "700 to 1350 nm": 6.5}, "mean_interband_ε2_from_800_to_2500_nm": 28}, "structure": {"cell": {"a": 4.553, "c": 19.862}, "sites": [["La", "2g", 0, 0.5, 0.1166], ["La", "2g", 0, 0.5, 0.6138], ["Ni", "1a", 0, 0, 0], ["Ni", "1b", 0.5, 0.5, 0], ["Ni", "1c", 0.5, 0.5, 0.5], ["Bi", "2e", 0, 0, 0.2505], ["Bi", "2f", 0.5, 0.5, 0.2517], ["Bi", "2g", 0, 0.5, 0.437], ["Bi", "2g", 0, 0.5, 0.9336]], "relaxed_in": "r²SCAN+rVV10", "starting_structure": "a calculated one from the Alexandria database"}, "ground_state": {"method": "r²SCAN+rVV10", "program": "dft", "energy_above_hull_meV_per_atom": 18, "magnetic_order": "none"}, "notes_on_the_results": {"notes": ["The free electrons' plasma energy is 3.59 eV (4.3 across c and 1.1 along c). The plasmon is given for light polarised across c, where the crystal conducts best. That polarisation's ε₁ first rises through zero at 2.44 eV, but with an ε₂ of 8.9 that is too damped to count as a plasmon. The lowest zero that is sharp, or has little loss, is the plasmon at 13.45 eV.", "Up to 8 eV, the mean ε₂ of the transitions between bands has a local peak of 13 at 3.0 eV. For light polarised across c, the ε₂ of the transitions between bands is already over 1 at 0.3 eV, the lowest energy that is looked at, so no onset is given. A clear window, in which it stays under 1 just above the plasmon, is looked for only where the plasmon lies under 5 eV.", "At 633 nm, by axis, ε is −2.6 + 10i across c and 9.6 + 10i along c. Depending on the polarisation, it reflects 49% across c and 37% along c, a contrast of 11 points by the unrounded values.", "The absorption of a small sphere of it in water has no strong, clear peak between 0.5 and 5 eV, but rises to 58 μm² per μm³ by 5 eV. The sphere's plasmon needs ε₁ near −3.5 and a small ε₂.", "From 1.13 eV to 2.44 eV, ε₁ is negative for one polarisation and positive for another, and that is the widest of several such stretches. But to count as hyperbolic it has to be larger in size than ε₂ in both, and no such range is 0.05 eV wide. Within that stretch it comes nearest at 1.60 eV, where ε is −11 + 9.3i across c and 8.7 + 10i along c."]}, "run_times": {"this_property": ["r²SCAN+rVV10 single point with independent-particle optics (15 atoms, 196 k-points, 98-point k-mesh for the optics, 287 bands, k·p interpolation between the k-points): 86 s on 16 vCPUs (AMD EPYC)."]}}